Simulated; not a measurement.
{"formula": "La2Ir2In", "space_group": "C2/c", "property": "electric field gradients and quadrupole couplings", "method": {"name": "r²SCAN", "program": "dft", "known_error": "These runs use's own PAW data, which differ from the ground state's."}, "notes": ["The gradients are for atoms at rest. Vzz is the tensor's principal value of largest size. A coupling is the size of eQVzz/h, for the isotope's tabulated quadrupole moment Q (Stone, IAEA, INDC(NDS)-0833, 2021).", "Spin–orbit coupling is left out, which can move the gradients at and beside Ir and In. In our tests it moved some heavy elements' by next to nothing, and Bi's in Bi₂Se₃ by over half."], "caution": "Some of these results are doubtful; see the notes after them.", "structure": {"cell": {"a": 10.3, "b": 5.786, "c": 8.265, "beta": 104.47}, "sites": [["La", "8f", 0.1439, 0.1671, 0.1471], ["Ir", "8f", 0.1421, 0.3598, 0.4999], ["In", "4e", 0, 0.6548, 0.25]], "relaxed_in": "r²SCAN", "starting_structure": "a calculated one from the Alexandria database"}, "values": {"sites": {"La": {"Vzz_1e21_V_per_m2": 11.4, "asymmetry": 0.82, "isotope": "139La", "quadrupole_coupling_size_MHz": 57.0, "highest_NQR_line_MHz": 11.3}, "Ir": {"Vzz_1e21_V_per_m2": 28.0, "asymmetry": 0.69, "Vzz_axis": "at 88° to its shortest bond (to Ir)", "isotope": "191Ir", "quadrupole_coupling_size_MHz": 552, "highest_NQR_line_MHz": 297}, "In": {"Vzz_1e21_V_per_m2": -7.13, "asymmetry": 0.53, "isotope": "115In", "quadrupole_coupling_size_MHz": 133, "highest_NQR_line_MHz": 21.7}}}, "ground_state": {"method": "r²SCAN", "program": "dft", "energy_above_hull_meV_per_atom": 0, "magnetic_order": "none"}, "notes_on_the_results": {"notes": ["By Löwdin's projections in the DFT code, Ir's d orbitals hold 8.09 electrons, and dxy + dx²−y² − (dxz + dyz)/2 − dz² is −0.18, with z along the axis of Vzz. These counts move charge from anions to cations, so they compare only between sites with like neighbours, and to about 0.03 electron. A positive imbalance makes Vzz more positive, but uneven p orbitals, which aren't counted, often outweigh it.", "The gradient at Ir is less sure than the known error says.", "At La and In, a coarser mesh of k-points may change the gradient by up to a quarter, or by 0.04 × 10²¹ V/m² where it is small.", "Where the asymmetry is near 1, Vzz's sign and axis say little."]}, "run_times": {"this_property": ["r²SCAN single point with electric field gradients (10 atoms, 1,600 k-points): 31 s on 16 vCPUs (AMD EPYC).", "r²SCAN single point with electric field gradients on a coarser k-mesh as a check (10 atoms, 810 k-points): 3.0 min on 4 vCPUs (Intel Xeon).", "r²SCAN single point (10 atoms, 405 k-points): 18 s on 16 vCPUs (AMD EPYC).", "Together these used 25 vCPU-minutes."]}}